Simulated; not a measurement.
{"formula": "Pt2Au7", "space_group": "P-62m", "property": "orbital make-up of the electronic states", "method": {"name": "r²SCAN, with Löwdin's projections of the states", "program": "our DFT code", "known_error": "In our tests on 61 crystals, our DFT code and VASP agreed within 0.05 eV on a centre and 1 point on a share nine times in ten, but another choice of orbitals often changes a share by 10 to 60% of itself, and typically moves a centre by 0.1 eV, or by 0.3 for an early metal's d and 0.7 for a metal's p."}, "notes": ["Our DFT code projects the states on free atoms' orbitals, made orthogonal by Löwdin's method, and our own script averages over energy, so counts and shares are approximate.", "A shell's centre is the mean energy of the middle 80% of its filled states, over all its element's atoms, and its marks are the means around their 10% and 90% points. Its count includes its share of the bonds, so a formally empty shell has one too.", "Energies are from the Fermi level, and states are counted down to −12 eV. A shell may have gaps between its marks, so its centre is a mean and needn't be a level. Weight in a distant band can pull a mark far out, and the centre too.", "Densities of states are of both spins, and are converged to about 5%, except beside narrow peaks and in dips. Those at the Fermi level are averaged over about 0.1 eV, so beside a steep edge they take in its tail.", "These states are calculated without spin–orbit coupling, which would split Au 5d and Pt 5d."], "caution": "Some of these results are doubtful; see the notes after them.", "structure": {"cell": {"a": 7.965, "c": 2.812}, "sites": [["Pt", "2c", "1/3", "2/3", 0], ["Au", "1b", 0, 0, 0.5], ["Au", "3f", 0.3113, 0, 0], ["Au", "3g", 0.6388, 0, 0.5]], "relaxed_in": "r²SCAN", "starting_structure": "a calculated one from the Alexandria database"}, "values": {"filled_shells": {"Pt 5d": {"electrons_per_atom": 9.2, "centre_eV": -2.39, "lower_mark_eV": -5.3, "upper_mark_eV": -0.7}, "Au 5d": {"electrons_per_atom": 9.7, "centre_eV": -4.19, "lower_mark_eV": -6.2, "upper_mark_eV": -1.9}}, "states_at_the_fermi_level_per_eV_per_atom": 0.36, "mean_states_per_eV_per_atom_in_ranges_from_the_fermi_level": {"−1.5 to 0 eV": 0.9, "−0.3 to 0 eV": 0.39, "0 to 0.3 eV": 0.37, "0 to 1.5 eV": 0.3}, "shares_at_the_fermi_level_percent": {"Pt 5d": 34, "Au 5d": 24, "the rest": 42}, "states_at_the_fermi_level_per_eV_per_atom_of_its_element": {"Pt 5d": 0.55, "Au 5d": 0.11}}, "ground_state": {"method": "r²SCAN", "program": "our DFT code", "energy_above_hull_meV_per_atom": 68, "magnetic_order": "none"}, "notes_on_the_results": {"notes": ["Within 1.5 eV of the Fermi level the density of states, per eV and atom and averaged over about 0.1 eV, is highest (1.52) at −0.90 eV. Within 1.5 eV of the Fermi level it is lowest (0.23) at +1.10 eV.", "The rest of the states lies in shells that aren't named, such as most elements' outer s, or in no orbital, as between the atoms. At the Fermi level it is so large that the named shells are a poor description. Most metals' empty p shells aren't projected on, so their neighbours' counts and shares take in part of that weight."]}, "run_times": {"this_property": ["Our DFT code, r²SCAN single point with density of states (9 atoms, 325 k-points, 2,300-point k-mesh for the density of states): 20 s on 16 vCPUs (AMD EPYC)."]}}